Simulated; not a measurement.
{"formula": "Sc3Rh3Ge2As", "space_group": "P-62m", "property": "electric field gradients and quadrupole couplings", "method": {"name": "r²SCAN", "program": "dft", "known_error": "In our tests on 74 crystals, 83 quadrupole couplings of various elements lay typically 10% from the measured ones, and within 25% four times in five, though small ones can be far off."}, "notes": ["The gradients are for atoms at rest. Vzz is the tensor's principal value of largest size. A coupling is the size of eQVzz/h, for the isotope's tabulated quadrupole moment Q (Stone, IAEA, INDC(NDS)-0833, 2021)."], "caution": "Some of these results are doubtful; see the notes after them.", "values": {"sites": {"Sc": {"Vzz_1e21_V_per_m2": 0.22, "asymmetry": 0.36, "isotope": "45Sc", "quadrupole_coupling_size_MHz": 1.19, "highest_NQR_line_MHz": 0.253}, "Rh": {"Vzz_1e21_V_per_m2": 1.59, "asymmetry": 0.75}, "Ge": {"Vzz_1e21_V_per_m2": -4.61, "asymmetry": 0.0, "isotope": "73Ge", "quadrupole_coupling_size_MHz": 21.8, "highest_NQR_line_MHz": 3.64}, "As": {"Vzz_1e21_V_per_m2": -2.82, "asymmetry": 0.0, "Vzz_axis": "along c", "isotope": "75As", "quadrupole_coupling_size_MHz": 21.2, "highest_NQR_line_MHz": 10.6}}}, "structure": {"cell": {"a": 6.618, "c": 3.897}, "sites": [["Sc", "3f", 0.4198, 0, 0], ["Rh", "3g", 0.7558, 0, 0.5], ["Ge", "2d", "1/3", "2/3", 0.5], ["As", "1a", 0, 0, 0]], "relaxed_in": "r²SCAN", "starting_structure": "a calculated one from the Open Quantum Materials Database"}, "ground_state": {"method": "r²SCAN", "program": "dft", "energy_above_hull_meV_per_atom": 64, "magnetic_order": "none"}, "notes_on_the_results": {"notes": ["At As, a coarser mesh of k-points changes the gradient by 6%.", "By Löwdin's projections, As's p orbital along the axis of Vzz holds 1.24 electrons, and the two across it 1.24 each on average. These counts move charge from anions to cations, so they compare only between sites with like neighbours, and to about 0.03 electron. In our tests an imbalance of under 0.2 electron followed the gradient poorly.", "At Sc, Rh and Ge, a coarser mesh of k-points may change the gradient by up to a quarter, or by 0.04 × 10²¹ V/m² where it is small."]}, "run_times": {"this_property": ["r²SCAN single point with electric field gradients (9 atoms, 3,087 k-points): 19 s on 16 vCPUs (AMD EPYC).", "r²SCAN single point with electric field gradients (9 atoms, 1,600 k-points): 47 s on 4 vCPUs (AMD EPYC).", "r²SCAN single point (9 atoms, 832 k-points): 36 s on 4 vCPUs (AMD EPYC).", "Together these used 11 vCPU-minutes."]}}